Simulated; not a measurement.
{"formula": "Ca(AsF6)2", "space_group": "P-4m2", "property": "band gap", "method": {"name": "HSE06, without phonons or spin–orbit coupling, but for the values that name the coupling", "program": "dft"}, "structure": {"cell": {"a": 5.281, "c": 7.47}, "sites": [["Ca", "1a", 0, 0, 0], ["As", "2g", 0, 0.5, 0.2522], ["F", "2g", 0, 0.5, 0.0123], ["F", "2g", 0, 0.5, 0.4778], ["F", "8l", 0.2269, 0.2619, 0.2347]], "relaxed_in": "r²SCAN+rVV10", "starting_structure": "a calculated one from the Materials Project"}, "values": {"band_gap_eV": 8.0, "gap_type": "indirect", "valence_top_at": "M", "conduction_bottom_at": "Γ", "least_direct_gap_eV": 8.04, "least_direct_gap_at": "Γ", "band_gap_with_spin_orbit_eV": 8.0}, "ground_state": {"method": "r²SCAN+rVV10", "program": "dft", "energy_above_hull_meV_per_atom": 42, "band_gap_eV": 6.36, "magnetic_order": "none"}, "notes_on_the_results": {"notes": ["Spin–orbit coupling doesn't change the gap in r²SCAN on this structure, and so is taken not to change HSE06's.", "The remaining notes are on the crystal's structure and ground state.", "The crystal lies 42 meV per atom above another structure of this formula, one built by analogy with a form of MnAs₂F₁₂, in space group I-42d."], "on_the_method": {"known_error": "In our tests on 19 halides to which it gave over 6 eV, HSE06 was 2 eV narrower than the measured gap on average."}}, "run_times": {"this_property": ["HSE06 single point (15 atoms, 32 k-points): 11 s on 16 vCPUs (AMD EPYC).", "r²SCAN single point, 2 runs (15 atoms): 9 s (75 k-points) and 12 s (245 k-points) on 4 vCPUs (AMD EPYC).", "r²SCAN single point with band energies, 2 runs (15 atoms, 75 k-points): 10 s (bands at 6 k-points) and 12 s (bands at 40 k-points) on 4 vCPUs (AMD EPYC).", "r²SCAN+SOC single point with band energies (15 atoms, 75 k-points, with a search for the band edges over many further k-points): 31 s on 16 vCPUs (AMD EPYC).", "Together these used 14 vCPU-minutes.", "Of these, the runs added for a study of the band edges with spin–orbit coupling (methods run: r²SCAN, r²SCAN+SOC) used 11 vCPU-minutes.", "A calculation may also rest on runs that weren't added for it."]}}